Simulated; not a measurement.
{"formula": "MgCu2", "space_group": "Fd-3m", "property": "shifts of the vibrations at Γ with pressure", "method": {"name": "harmonic modes at Γ, from force constants by perturbation theory in r²SCAN, in cells with 2% less and more volume, with the shape and atoms relaxed", "program": "The DFT code, with our own scripts for the modes and their slopes", "known_error": "In our only test on a metal, Sb, the slope was nearly twice the measured one, while in 14 insulators without moments, half of 62 measured slopes, all under 10 cm⁻¹ per GPa, were met within 0.4."}, "notes": ["A Grüneisen parameter is −d ln ν/d ln V, and a slope is that times the frequency over the bulk modulus, both at zero pressure and 0 K.", "In our tests, two codes' Grüneisen parameters differed by up to 0.15 for lines above 170 cm⁻¹, and mostly by up to 0.4 for those from 90 to 150, and none under 90 was compared. For a line near 90 cm⁻¹ that pressure softens fast, they were −5.9 and −4.4.", "In our tests on 20 non-magnetic metals in r²SCAN, 1.5 times the k-points along each axis changed the highest line's Grüneisen parameter by 3% or less in 18, and by 10 and 14% in the other two.", "The k-points can move a metal's low modes far: in our tests a denser mesh raised one by half in one metal, and made a large imaginary one real in another."], "caution": "Some of these results are doubtful; see the notes after them.", "structure": {"origin_choice": 2, "cell": {"a": 6.958}, "sites": [["Mg", "8a", 0.125, 0.125, 0.125], ["Cu", "16d", 0.5, 0.5, 0.5]], "relaxed_in": "r²SCAN", "starting_structure": "a measured one from the Crystallography Open Database"}, "values": {"highest_mode_slope_cm-1_per_GPa": 6.5, "highest_mode_gruneisen_parameter": 2.19, "least_gruneisen_parameter_of_modes_from_50_cm-1": 0.4, "modes": [{"frequency_cm-1": 112, "symmetry": "T2u", "allowed_in": "neither Raman nor infrared", "gruneisen_parameter": 0.4, "slope_cm-1_per_GPa": 0.5, "kinetic_energy_and_motion": "Cu 100%"}, {"frequency_cm-1": 167, "symmetry": "Eu", "allowed_in": "neither Raman nor infrared", "gruneisen_parameter": 2.1, "slope_cm-1_per_GPa": 3.4, "kinetic_energy_and_motion": "Cu 100%"}, {"frequency_cm-1": 171, "symmetry": "T1u", "allowed_in": "infrared", "gruneisen_parameter": 1.86, "slope_cm-1_per_GPa": 3.1, "kinetic_energy_and_motion": "Mg 68%, Cu 32%"}, {"frequency_cm-1": 223, "symmetry": "T1u", "allowed_in": "infrared", "gruneisen_parameter": 2.26, "slope_cm-1_per_GPa": 4.9, "kinetic_energy_and_motion": "Cu 84%, Mg 16%"}, {"frequency_cm-1": 247, "symmetry": "T2g", "allowed_in": "Raman", "gruneisen_parameter": 1.69, "slope_cm-1_per_GPa": 4.0, "kinetic_energy_and_motion": "Mg 100%"}, {"frequency_cm-1": 308, "symmetry": "A2u", "allowed_in": "neither Raman nor infrared", "gruneisen_parameter": 2.19, "slope_cm-1_per_GPa": 6.5, "kinetic_energy_and_motion": "Cu 100%"}], "bulk_modulus_GPa": 104}, "measured": ["Measured: bulk modulus 89.4 GPa (Voigt average from measured stiffnesses).", "Measured: bulk modulus 88.8 GPa (single crystal, 200 K, adiabatic, from single-crystal elastic constants)."], "ground_state": {"method": "r²SCAN", "program": "dft", "energy_above_hull_meV_per_atom": 0, "magnetic_order": "none"}, "notes_on_the_results": {"notes": ["If it's really a metal, free electrons largely hide the infrared lines.", "A separate calculation of its harmonic spectrum, by frozen waves, found no imaginary mode at its own wavevectors."]}, "run_times": {"this_property": ["r²SCAN relaxation in a fixed cell, 3 runs (6 atoms, 1,024 k-points, 1 step): 7 to 9 s each on 4 vCPUs (AMD EPYC), summing to 24 s.", "r²SCAN DFPT Γ-point phonons with their ground state, 3 runs (6 atoms, 1,024 k-points): 1.7 to 2.4 min each on 16 vCPUs (AMD EPYC), summing to 6.0 min.", "Together these used 98 vCPU-minutes."]}}